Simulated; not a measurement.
{"formula": "Sr2Ge2Se5", "space_group": "P2_1/c", "property": "point defect", "of": {"defect": "I on Se's site", "site": ["Se", "4e", 0.3224, 0.5079, 0.286]}, "method": {"name": "DD-RSH-CAM supercell at one k-point, with the atoms held where r²SCAN+rVV10 left them after a search in PBEsol, and corrected for its size", "program": "VASP 6.6.1, with our DFT code for the band gap and the permittivities, and pydefect 0.10.1 for the correction", "known_error": "Seventeen donors' levels were 0.19 eV from measured ones on average, but the six deeper than 0.1 eV were 0.4 off and the worst 1.7."}, "notes": ["Charges from +1 to −1 were calculated, in a supercell of 72 atoms whose images lie 12.1 Å apart. There, at one mean-value k-point, away from Γ, VASP relaxed twelve defect structures with PBEsol, and then, with r²SCAN+rVV10, the best at each charge that the defect held. A relaxation stops, often at its first step in the second functional, once it is predicted to gain under 4 meV more in the first or 8 meV in the second, and that gain is counted. One that runs out of steps may have up to 50 meV left. The size correction (after Kumagai and Oba) uses a static permittivity of 11.5 to 15.6 by axis. Of three sites it is on the one that is lowest at a charge of +1, by 0.40 and 0.51 eV in PBEsol. Its other charges were started only there, and on another site its levels may differ. Of the five sites that Se has, only three were calculated.", "Only the nearest neighbours are listed, so longer bonds may be left out.", "The remaining notes are on the crystal's structure and ground state.", "The gap in r²SCAN+rVV10 is typically 20 to 30% too narrow, by our tests."], "caution": "Some of these results are doubtful; see the notes after them.", "structure": {"cell": {"a": 8.451, "b": 12.29, "c": 12.094, "beta": 130.58}, "sites": [["Sr", "4e", 0.0142, 0.1625, 0.4685], ["Sr", "4e", 0.4597, 0.6971, 0.5211], ["Ge", "4e", 0.1589, 0.0507, 0.1638], ["Ge", "4e", 0.4861, 0.0195, 0.6879], ["Se", "4e", 0.0656, 0.2056, 0.2214], ["Se", "4e", 0.0996, 0.0887, 0.9406], ["Se", "4e", 0.253, 0.5575, 0.9575], ["Se", "4e", 0.3224, 0.5079, 0.286], ["Se", "4e", 0.4776, 0.7125, 0.7928]], "relaxed_in": "r²SCAN+rVV10", "starting_structure": "a calculated one from the Materials Project"}, "values": {"host_band_gap_eV": 2.53, "stable_charges": null, "transition_levels": [{"charges": "+1/-1", "above_valence_band_eV": null, "below_conduction_band_eV": null}]}, "ground_state": {"method": "r²SCAN+rVV10", "program": "our DFT code", "energy_above_hull_meV_per_atom": 0, "magnetic_order": "none"}, "notes_on_the_results": {"notes": ["VASP then ran DD-RSH-CAM on two of the defect's structures and on the perfect cell, with the atoms held. Those are the states that were stable in r²SCAN or might become so, and the hybrid hasn't tested any other charge. The valence-band top is the perfect cell's highest level, moved by r²SCAN's step from its k-point to the true top, and the gap of 2.5 eV is DD-RSH-CAM's by our DFT code. DD-RSH-CAM's share of exact exchange falls from 100% at short range to 14% at long range, which is the inverse of the crystal's electronic permittivity, and is half way between at 0.4 Å.", "As the Fermi level rises through the gap, the defect's charge seems to go from +1 to −1. (+1/−1) isn't settled: at a charge of 0, the search for a trapped electron found only one that has at most a quarter of its orbital on any one atom, and whose depth this method can't give. Whatever that state's energy, the charges +1 and −1 cross 2.35 eV above the valence-band top and 0.18 eV below the conduction-band bottom, so the donor level is at least that deep. The charge of −1 may not be stable at all, since the state at a charge of 0 may lie lower.", "Counting from the valence-band top, the study from r²SCAN+rVV10's energies, in HSE06's gap of 2.1 eV, has (+1/−1) unsettled at 1.98 eV.", "At a charge of +1, it has 4 Sr at 3.22 to 3.71 Å, 1 Ge at 3.37 Å and 6 Se at 3.59 to 3.80 Å, where Se had 1 Ge at 2.36 Å, 4 Sr at 3.10 to 3.59 Å and 6 Se at 3.61 to 3.84 Å, and one Ge atom has moved 1.0 Å away from the defect's site. At a charge of −1, it has 1 Ge at 2.93 Å, 3 Sr at 3.23 to 3.33 Å and 2 Se at 3.39 to 3.51 Å, where Se had 1 Ge at 2.36 Å and 3 Sr at 3.10 to 3.25 Å, and lies 0.6 Å off the site."]}, "run_times": {"this_property": ["Our DFT code, r²SCAN DFPT permittivity and Born charges with their ground state (36 atoms, 24 k-points, further k-points of its own for the field's response): 2.6 min on 16 vCPUs (AMD EPYC).", "Our DFT code, RPA@r²SCAN dielectric matrix at one q-point with its ground state (36 atoms, 1 k-point, 3,980 empty bands, 100 eV screening cutoff): 4.9 min on 16 vCPUs (AMD EPYC).", "Our DFT code, DD-RSH-CAM single point (36 atoms, 8 k-points): 4.0 min on 32 vCPUs (Intel Xeon).", "Our DFT code, DD-RSH-CAM's screened stand-in single point with band energies (36 atoms, 8 k-points, bands at 2 k-points): 22 min on 32 vCPUs (Intel Xeon).", "Our DFT code, r²SCAN single point (36 atoms, 12 k-points): 48 s on 4 vCPUs (AMD EPYC).", "Our DFT code, r²SCAN single point (36 atoms, 54 k-points): 38 s on 16 vCPUs (AMD EPYC).", "Our DFT code, r²SCAN single point with band energies, 3 runs (36 atoms, 12 k-points): from 33 s (bands at 29 k-points) to 57 s (bands at 54 k-points) on 16 vCPUs (AMD EPYC), summing to 2.0 min.", "Our DFT code, HSE06 single point with band energies (36 atoms, 8 k-points, bands at 2 k-points): 6.0 min on 32 vCPUs (AMD EPYC).", "Our DFT code, r²SCAN single point with band energies (36 atoms, 24 k-points, bands at 4 k-points): 19 s on 16 vCPUs (AMD EPYC).", "Our DFT code, r²SCAN DFPT Γ-point phonons, permittivity and Born charges with their ground state (36 atoms, 24 k-points, further k-points of its own for the field's response): 7.3 min on 16 vCPUs (AMD EPYC).", "pydefect, finite-size charge corrections, 30 runs: 2 to 5 s each on 4 vCPUs (AMD EPYC), summing to 92 s.", "Its runs, timed or not, include those on the perfect crystal, and the semilocal search for the defect's structures."]}}